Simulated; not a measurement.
{"formula": "RuPd3Al4", "space_group": "P4/mmm", "property": "Bader charges", "method": {"name": "r²SCAN, with Bader's analysis of the density", "program": "our DFT code", "known_error": "In our tests on over 100 crystals, our DFT code's and VASP's mean charges of an element differed by 0.01 e in the median, and by about 0.3 e at most, in perchlorates, where our DFT code's match a calculation with all the electrons."}, "notes": ["Sites are numbered by element in the order of the structure's list, and are given only where an element's atoms differ by 0.05 e or more.", "A Bader charge is not an oxidation state: in a salt it's usually smaller, and in an alloy it also counts how the atoms share the space.", "Our own script averages the atoms' charges, and gives any maximum of the density on a bond between two like atoms of a non-metal or metalloid to those atoms.", "Electrons between the atoms, as in an electride, count as an atom's unless the density has a maximum there."], "structure": {"cell": {"a": 3.024, "c": 12.196}, "sites": [["Ru", "1a", 0, 0, 0], ["Pd", "1b", 0, 0, 0.5], ["Pd", "2g", 0, 0, 0.2468], ["Al", "2h", 0.5, 0.5, 0.1144], ["Al", "2h", 0.5, 0.5, 0.3733]], "relaxed_in": "r²SCAN", "starting_structure": "a calculated one from the Alexandria database"}, "values": {"mean_charges_e": {"Ru": -2.49, "Pd": -1.71, "Al": 1.91}, "charges_of_unlike_sites_e": {"Pd1": -1.82, "Pd2": -1.65, "Al1": 1.98, "Al2": 1.83}, "mean_basin_volumes_Å3": {"Ru": 22.9, "Pd": 21.4, "Al": 6.1}}, "ground_state": {"method": "r²SCAN", "program": "our DFT code", "energy_above_hull_meV_per_atom": 30, "magnetic_order": "none"}, "run_times": {"this_property": ["Our DFT code, r²SCAN single point with Bader charges (8 atoms, 768 k-points): 22 s on 4 vCPUs (AMD EPYC)."]}}